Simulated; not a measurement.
{"property": "how strain changes a point defect's energies", "host": "fcc Rh", "formula": "Rh", "defect": "vanadium on a site of Rh", "symbol": "V_Rh", "method": "Plane-wave PAW DFT, in a supercell of 108 sites with 6×6×6 k-points, Methfessel–Paxton smearing of 0.2 eV and the defect's own symmetry, at 0 K and without vibrations, dispersion or spin–orbit coupling. It started on that site and was rattled and relaxed, and no other site was searched. PBEsol relaxed the atoms to 0.005 eV/Å without strain, and to 0.01 at each strain of the series. r²SCAN and RPBE each moved the atoms again, without strain. Each method has its own lattice and elastic constants, and its cutoff's middle is 390 eV in PBEsol, 450 eV in r²SCAN and 390 eV in RPBE. Each relaxed cell was searched for lower electronic states of that symmetry. A strained one starts from the unstrained structure and magnetic order, so another form may come lower under strain. Dipoles come from the stress less the perfect supercell's, averaged over the defect's own symmetry.", "known_error": "On about 4×4×4 k-points the main method (PBEsol, or RPBE in Fe, Co and Ni) missed 63 measured volumes of solutes and vacancies in elemental metals by just over 25% of their mean size on average, with every clear sign right, which narrowly fails a mark that was set beforehand. It was worst in iron and for both vacancies that were checked, whose contractions came out about twice the measured ones. No compound was checked. The series' departures from straight lines depend on the k-mesh, and are unsure.", "definitions": "Strain and stress are positive in tension. The conventional cell's a lies along x and its b in the plane of x and y, and tensors are listed as xx, yy, zz, yz, xz and xy. The elastic dipole is minus the formation energy's slope in the strain, with the atoms' chemical potentials fixed. The relaxation volume is that energy's slope in the pressure, where 1 Å³ is 6.24 meV/GPa. It's the crystal's change of volume at a fixed number of sites. An atom's listed neighbours are only its nearest, and may leave out bonds that are over about a tenth longer. Under biaxial strain the crystal is a film on the named plane with a free face, and under uniaxial stress a bar along the named direction with free sides, both by linear elasticity.", "notes": [], "host_crystal": {"space_group": "Fm-3m", "a_b_c_Å": {"PBEsol": [3.78, 3.78, 3.78], "r²SCAN": [3.8, 3.8, 3.8], "RPBE": [3.853, 3.853, 3.853]}, "volume_per_atom_Å3": {"PBEsol": 13.5, "r²SCAN": 13.72, "RPBE": 14.3}, "bulk_modulus_GPa": {"PBEsol": 296, "r²SCAN": 282, "RPBE": 239}, "elastic_constants_in_PBEsol_GPa": {"C11": 473, "C12": 208, "C44": 214}}, "structure_in_PBEsol": {"point_group_within_0.04_Å": "m-3m", "in_words": "One V has 12 Rh at 2.64 Å, and lies on a site of Rh, which in the perfect crystal has 12 neighbours at a mean 2.67 Å.", "nearest_atoms_Å": ["V 0.00 0.00 0.00", "Rh 1.87 1.87 0.00", "Rh 1.87 0.00 1.87", "Rh 1.87 0.00 -1.87", "Rh -1.87 1.87 0.00", "Rh -1.87 -1.87 0.00", "Rh 0.00 -1.87 -1.87", "Rh -1.87 0.00 1.87", "Rh 0.00 1.87 1.87", "Rh 0.00 -1.87 1.87", "Rh 1.87 -1.87 0.00", "Rh -1.87 0.00 -1.87", "Rh 0.00 1.87 -1.87"]}, "Bader_charges_and_volumes_in_PBEsol": "V +1.19 e and 9.1 Å³", "elastic_dipole_eV": {"PBEsol": [-1.7, -1.7, -1.7, 0.0, 0.0, 0.0], "r²SCAN": [-1.6, -1.6, -1.6, 0.0, 0.0, 0.0], "RPBE": [-1.5, -1.5, -1.5, 0.0, 0.0, 0.0]}, "relaxation_volume_Å3": {"PBEsol": -0.9, "r²SCAN": -0.9, "RPBE": -1.0}, "slopes_of_the_formation_energy": {"meV_per_%_of_biaxial_strain": {"(1 1 1)": {"PBEsol": 25, "r²SCAN": 23, "RPBE": 22}}, "meV_per_%_of_strain_under_uniaxial_stress": {"[1 0 0]": {"PBEsol": 6, "r²SCAN": 6, "RPBE": 6}}}, "agreement_of_the_methods": "Each of the defect's volumes and slopes has 3 methods. Of the 2 that aren't close to zero, they agree on every sign, and their range is a median 10% of the largest size.", "series_in_PBEsol": {"hydrostatic_pressure": {"volume_change_%": [-1.5, 0.0, 1.5], "pressure_GPa": [4.63, 0.0, -4.26], "defect": {"change_in_formation_energy_meV": [-27, 0, 24], "mean_distance_from_V_to_its_12_nearest_Rh_Å": [2.63, 2.642, 2.655]}}, "biaxial_strain_on_(1 1 1)": {"strain_%": [-2.0, -1.0, 0.0, 1.0, 2.0], "stress_GPa": [-14.8, -6.96, 0.0, 6.14, 11.53], "volume_change_per_unit_strain": 1.47, "defect": {"change_in_formation_energy_meV": [-62, -28, 0, 22, 37], "mean_distance_from_V_to_its_12_nearest_Rh_Å": [2.617, 2.63, 2.642, 2.655, 2.667]}}, "uniaxial_stress_along_[1 0 0]": {"strain_%": [-1.0, 0.0, 1.0], "stress_GPa": [-3.49, 0.0, 3.43], "volume_change_per_unit_strain": 0.39, "defect": {"change_in_formation_energy_meV": [-8, 0, 5], "mean_distance_from_V_to_its_12_nearest_Rh_Å": [2.639, 2.642, 2.646]}}}, "run_times": ["PBEsol relaxation, in the DFT code (108 atoms): 45 s on 32 vCPUs (AMD EPYC).", "PBEsol relaxation and search for lower states of the perfect supercell, in the DFT code (108 atoms): 90 s on 32 vCPUs (AMD EPYC).", "PBEsol relaxation and search for lower states, in the DFT code (108 atoms): 127 s on 32 vCPUs (AMD EPYC).", "PBEsol relaxations and searches for lower states under strain of the perfect supercell, in the DFT code, 3 runs (108 atoms): 235 to 547 s each on 32 vCPUs (AMD EPYC).", "PBEsol relaxations and searches for lower states under strain, in the DFT code, 3 runs (108 atoms): 310 to 888 s each on 32 vCPUs (AMD EPYC).", "r²SCAN relaxation and search for lower states of the perfect supercell, in the DFT code (108 atoms): 166 s on 32 vCPUs (AMD EPYC).", "r²SCAN relaxation and search for lower states, in the DFT code (108 atoms): 259 s on 32 vCPUs (AMD EPYC).", "RPBE relaxation and search for lower states of the perfect supercell, in the DFT code (108 atoms): 82 s on 32 vCPUs (AMD EPYC).", "RPBE relaxation and search for lower states, in the DFT code (108 atoms): 175 s on 32 vCPUs (Intel Xeon)."]}